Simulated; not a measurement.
{"formula": "CaMnB2O5", "space_group": "P2_1/c", "property": "infrared spectrum", "method": {"name": "r²SCAN+U (U = 1.7 eV on Mn), from the harmonic vibrations at Γ and the Born charges, with those charges from Berry phases, and with the electronic permittivity in HSE06", "program": "dft", "known_error": "In our tests of r²SCAN on 200 measured infrared and Raman lines of 41 crystals, half of the frequencies were within 1.6% and nine in ten within 7%, soft ones worst, but no intensity was compared with a measurement; none of those tests was on a magnet."}, "notes": ["In our tests HSE06's electronic permittivity was 5% below the measured one in MnO, and 7 to 25% below PBEsol+U's in four oxides.", "By symmetry, the optical modes are 54Ag + 54Bg, seen in Raman spectra alone; and 53Au + 52Bu, seen in infrared spectra alone.", "Only a few kinds of bond are examined in naming a mode's motion, so it may also stretch others.", "The lines are at their harmonic, transverse frequencies. Stability away from Γ wasn't calculated. Intensities are areas, averaged over directions and for a mole of the formula as it's written. A relative one has the largest as 100, and is null where symmetry forbids the line. Brackets give the direction of the field that is absorbed. Only the main shares of the kinetic energy are given.", "The remaining notes are on the crystal's structure and ground state.", "In our tests on oxides of divalent Mn or Ni, the gap in r²SCAN with a U was mostly too narrow, by up to 1.8 eV.", "r²SCAN+U can choose the wrong magnetic order, or give one to a crystal that really has none."], "values": {"infrared_active_lines": 105, "strongest_line_cm-1": 1159, "its_intensity_km_per_mol": 1792, "total_intensity_km_per_mol": 6921, "highest_polar_longitudinal_frequency_cm-1": 1464, "lines": [{"frequency_cm-1": 70, "symmetry": "Bg", "relative_intensity": null, "raman_active": true, "kinetic_energy": "O 45%, Mn 41%"}, {"frequency_cm-1": 74, "symmetry": "Au (∥ b)", "relative_intensity": 0, "raman_active": false, "kinetic_energy": "O 38%, Mn 29%, Ca 23%"}, {"frequency_cm-1": 75, "symmetry": "Ag", "relative_intensity": null, "raman_active": true, "kinetic_energy": "O 39%, Ca 27%, Mn 25%"}, {"frequency_cm-1": 79, "symmetry": "Ag", "relative_intensity": null, "raman_active": true, "kinetic_energy": "O 43%, Mn 24%, Ca 22%"}, {"frequency_cm-1": 90, "symmetry": "Au (∥ b)", "relative_intensity": 0, "raman_active": false, "kinetic_energy": "Mn 33%, O 33%, Ca 25%"}, {"frequency_cm-1": 100, "symmetry": "Ag", "relative_intensity": null, "raman_active": true, "kinetic_energy": "Mn 47%, O 34%"}, {"frequency_cm-1": 104, "symmetry": "Au (∥ b)", "relative_intensity": 0, "raman_active": false, "kinetic_energy": "O 46%, Ca 40%"}, {"frequency_cm-1": 104, "symmetry": "Bg", "relative_intensity": null, "raman_active": true, "kinetic_energy": "Ca 46%, Mn 26%, O 23%"}, {"frequency_cm-1": 105, "symmetry": "Bu (⊥ b)", "relative_intensity": 0, "raman_active": false, "kinetic_energy": "Ca 55%, O 28%"}, {"frequency_cm-1": 113, "symmetry": "Bu (⊥ b)", "relative_intensity": 1, "raman_active": false, "kinetic_energy": "O 52%, Ca 23%, Mn 20%"}, {"frequency_cm-1": 115, "symmetry": "Au (∥ b)", "relative_intensity": 0, "raman_active": false, "kinetic_energy": "O 44%, Ca 36%"}, {"frequency_cm-1": 120, "symmetry": "Bg", "relative_intensity": null, "raman_active": true, "kinetic_energy": "Ca 38%, O 33%, Mn 21%"}, {"frequency_cm-1": 120, "symmetry": "Ag", "relative_intensity": null, "raman_active": true, "kinetic_energy": "O 49%, Ca 28%, Mn 16%"}, {"frequency_cm-1": 121, "symmetry": "Bu (⊥ b)", "relative_intensity": 0, "raman_active": false, "kinetic_energy": "O 46%, Mn 37%"}, {"frequency_cm-1": 122, "symmetry": "Bg", "relative_intensity": null, "raman_active": true, "kinetic_energy": "O 41%, Mn 32%, Ca 18%"}, {"frequency_cm-1": 128, "symmetry": "Ag", "relative_intensity": null, "raman_active": true, "kinetic_energy": "Mn 52%, O 27%, Ca 16%"}, {"frequency_cm-1": 129, "symmetry": "Bu (⊥ b)", "relative_intensity": 0, "raman_active": false, "kinetic_energy": "O 64%, Mn 19%"}, {"frequency_cm-1": 132, "symmetry": "Au (∥ b)", "relative_intensity": 0, "raman_active": false, "kinetic_energy": "O 44%, Ca 38%"}, {"frequency_cm-1": 138, "symmetry": "Bg", "relative_intensity": null, "raman_active": true, "kinetic_energy": "Mn 38%, O 29%, Ca 26%"}, {"frequency_cm-1": 140, "symmetry": "Bg", "relative_intensity": null, "raman_active": true, "kinetic_energy": "O 55%, Ca 24%, Mn 15%"}, {"frequency_cm-1": 147, "symmetry": "Au (∥ b)", "relative_intensity": 0, "raman_active": false, "kinetic_energy": "Mn 38%, Ca 37%, O 22%"}, {"frequency_cm-1": 148, "symmetry": "Bu (⊥ b)", "relative_intensity": 1, "raman_active": false, "kinetic_energy": "O 52%, Mn 30%"}, {"frequency_cm-1": 149, "symmetry": "Ag", "relative_intensity": null, "raman_active": true, "kinetic_energy": "Mn 35%, O 31%, Ca 31%"}, {"frequency_cm-1": 151, "symmetry": "Ag", "relative_intensity": null, "raman_active": true, "kinetic_energy": "O 62%, Ca 18%"}, {"frequency_cm-1": 153, "symmetry": "Au (∥ b)", "relative_intensity": 0, "raman_active": false, "kinetic_energy": "Mn 48%, O 26%, Ca 22%"}, {"frequency_cm-1": 155, "symmetry": "Bu (⊥ b)", "relative_intensity": 1, "raman_active": false, "kinetic_energy": "O 52%, Ca 26%, Mn 16%"}, {"frequency_cm-1": 156, "symmetry": "Bu (⊥ b)", "relative_intensity": 0, "raman_active": false, "kinetic_energy": "O 44%, Mn 30%, Ca 22%"}, {"frequency_cm-1": 157, "symmetry": "Bg", "relative_intensity": null, "raman_active": true, "kinetic_energy": "Mn 52%, O 30%"}, {"frequency_cm-1": 157, "symmetry": "Au (∥ b)", "relative_intensity": 0, "raman_active": false, "kinetic_energy": "O 63%, Ca 16%"}, {"frequency_cm-1": 159, "symmetry": "Ag", "relative_intensity": null, "raman_active": true, "kinetic_energy": "O 50%, Ca 27%"}, {"frequency_cm-1": 165, "symmetry": "Ag", "relative_intensity": null, "raman_active": true, "kinetic_energy": "O 57%, Mn 27%"}, {"frequency_cm-1": 166, "symmetry": "Bu (⊥ b)", "relative_intensity": 1, "raman_active": false, "kinetic_energy": "Mn 49%, Ca 27%, O 21%"}, {"frequency_cm-1": 166, "symmetry": "Bg", "relative_intensity": null, "raman_active": true, "kinetic_energy": "Mn 42%, O 41%"}, {"frequency_cm-1": 168, "symmetry": "Au (∥ b)", "relative_intensity": 0, "raman_active": false, "kinetic_energy": "O 40%, Ca 30%, Mn 23%"}, {"frequency_cm-1": 172, "symmetry": "Bg", "relative_intensity": null, "raman_active": true, "kinetic_energy": "Ca 40%, O 38%, Mn 15%"}, {"frequency_cm-1": 172, "symmetry": "Au (∥ b)", "relative_intensity": 0, "raman_active": false, "kinetic_energy": "O 65%, Ca 15%"}, {"frequency_cm-1": 173, "symmetry": "Ag", "relative_intensity": null, "raman_active": true, "kinetic_energy": "O 43%, Ca 42%"}, {"frequency_cm-1": 178, "symmetry": "Bg", "relative_intensity": null, "raman_active": true, "kinetic_energy": "O 44%, Mn 31%, Ca 19%"}, {"frequency_cm-1": 178, "symmetry": "Ag", "relative_intensity": null, "raman_active": true, "kinetic_energy": "Mn 48%, O 29%, Ca 20%"}, {"frequency_cm-1": 181, "symmetry": "Bu (⊥ b)", "relative_intensity": 3, "raman_active": false, "kinetic_energy": "Mn 42%, O 38%"}, {"frequency_cm-1": 185, "symmetry": "Au (∥ b)", "relative_intensity": 2, "raman_active": false, "kinetic_energy": "Mn 38%, Ca 32%, O 26%"}, {"frequency_cm-1": 186, "symmetry": "Bg", "relative_intensity": null, "raman_active": true, "kinetic_energy": "O 41%, Mn 33%, Ca 21%"}, {"frequency_cm-1": 187, "symmetry": "Ag", "relative_intensity": null, "raman_active": true, "kinetic_energy": "O 37%, Mn 37%, Ca 21%"}, {"frequency_cm-1": 189, "symmetry": "Au (∥ b)", "relative_intensity": 0, "raman_active": false, "kinetic_energy": "Mn 41%, O 33%, Ca 22%"}, {"frequency_cm-1": 191, "symmetry": "Bg", "relative_intensity": null, "raman_active": true, "kinetic_energy": "O 67%, Ca 15%"}, {"frequency_cm-1": 192, "symmetry": "Ag", "relative_intensity": null, "raman_active": true, "kinetic_energy": "O 46%, Ca 35%"}, {"frequency_cm-1": 193, "symmetry": "Bu (⊥ b)", "relative_intensity": 2, "raman_active": false, "kinetic_energy": "Mn 34%, Ca 32%, O 31%"}, {"frequency_cm-1": 195, "symmetry": "Bu (⊥ b)", "relative_intensity": 0, "raman_active": false, "kinetic_energy": "O 50%, Ca 30%"}, {"frequency_cm-1": 195, "symmetry": "Bg", "relative_intensity": null, "raman_active": true, "kinetic_energy": "Ca 47%, O 31%, Mn 16%"}, {"frequency_cm-1": 196, "symmetry": "Au (∥ b)", "relative_intensity": 0, "raman_active": false, "kinetic_energy": "Mn 45%, O 41%"}, {"frequency_cm-1": 204, "symmetry": "Bg", "relative_intensity": null, "raman_active": true, "kinetic_energy": "O 57%, Mn 23%"}, {"frequency_cm-1": 205, "symmetry": "Bu (⊥ b)", "relative_intensity": 0, "raman_active": false, "kinetic_energy": "O 39%, Ca 29%, Mn 28%"}, {"frequency_cm-1": 210, "symmetry": "Au (∥ b)", "relative_intensity": 4, "raman_active": false, "kinetic_energy": "O 36%, Ca 32%, Mn 27%"}, {"frequency_cm-1": 210, "symmetry": "Bu (⊥ b)", "relative_intensity": 0, "raman_active": false, "kinetic_energy": "Ca 53%, O 37%"}, {"frequency_cm-1": 210, "symmetry": "Bg", "relative_intensity": null, "raman_active": true, "kinetic_energy": "Ca 44%, O 31%, Mn 22%"}, {"frequency_cm-1": 212, "symmetry": "Ag", "relative_intensity": null, "raman_active": true, "kinetic_energy": "O 48%, Ca 28%, Mn 16%"}, {"frequency_cm-1": 215, "symmetry": "Ag", "relative_intensity": null, "raman_active": true, "kinetic_energy": "Mn 47%, O 33%, Ca 18%"}, {"frequency_cm-1": 217, "symmetry": "Au (∥ b)", "relative_intensity": 0, "raman_active": false, "kinetic_energy": "O 55%, Mn 28%"}, {"frequency_cm-1": 221, "symmetry": "Bg", "relative_intensity": null, "raman_active": true, "kinetic_energy": "O 52%, Ca 27%"}, {"frequency_cm-1": 223, "symmetry": "Au (∥ b)", "relative_intensity": 3, "raman_active": false, "kinetic_energy": "O 35%, Mn 34%, Ca 27%"}, {"frequency_cm-1": 224, "symmetry": "Bu (⊥ b)", "relative_intensity": 2, "raman_active": false, "kinetic_energy": "Ca 38%, O 36%, Mn 22%"}, {"frequency_cm-1": 226, "symmetry": "Ag", "relative_intensity": null, "raman_active": true, "kinetic_energy": "O 44%, Ca 33%, Mn 15%"}, {"frequency_cm-1": 226, "symmetry": "Bu (⊥ b)", "relative_intensity": 4, "raman_active": false, "kinetic_energy": "O 44%, Mn 31%, Ca 17%"}, {"frequency_cm-1": 227, "symmetry": "Bg", "relative_intensity": null, "raman_active": true, "kinetic_energy": "O 60%, Ca 16%"}, {"frequency_cm-1": 228, "symmetry": "Ag", "relative_intensity": null, "raman_active": true, "kinetic_energy": "O 48%, Ca 39%"}, {"frequency_cm-1": 240, "symmetry": "Ag", "relative_intensity": null, "raman_active": true, "kinetic_energy": "O 51%, Mn 22%, Ca 21%"}, {"frequency_cm-1": 241, "symmetry": "Au (∥ b)", "relative_intensity": 0, "raman_active": false, "kinetic_energy": "O 55%, Mn 24%"}, {"frequency_cm-1": 242, "symmetry": "Bg", "relative_intensity": null, "raman_active": true, "kinetic_energy": "O 55%, Ca 24%, Mn 17%"}, {"frequency_cm-1": 247, "symmetry": "Bu (⊥ b)", "relative_intensity": 10, "raman_active": false, "kinetic_energy": "O 43%, Mn 32%, Ca 20%"}, {"frequency_cm-1": 247, "symmetry": "Ag", "relative_intensity": null, "raman_active": true, "kinetic_energy": "O 56%, Ca 18%, Mn 17%"}, {"frequency_cm-1": 247, "symmetry": "Au (∥ b)", "relative_intensity": 0, "raman_active": false, "kinetic_energy": "O 46%, Ca 36%"}, {"frequency_cm-1": 249, "symmetry": "Bg", "relative_intensity": null, "raman_active": true, "kinetic_energy": "O 48%, Ca 40%"}, {"frequency_cm-1": 252, "symmetry": "Au (∥ b)", "relative_intensity": 0, "raman_active": false, "kinetic_energy": "O 66%, Mn 20%"}, {"frequency_cm-1": 252, "symmetry": "Bu (⊥ b)", "relative_intensity": 6, "raman_active": false, "kinetic_energy": "O 42%, Mn 30%, Ca 23%"}, {"frequency_cm-1": 253, "symmetry": "Bg", "relative_intensity": null, "raman_active": true, "kinetic_energy": "O 53%, Mn 28%"}, {"frequency_cm-1": 260, "symmetry": "Ag", "relative_intensity": null, "raman_active": true, "kinetic_energy": "O 48%, Mn 25%, Ca 21%"}, {"frequency_cm-1": 265, "symmetry": "Bu (⊥ b)", "relative_intensity": 5, "raman_active": false, "kinetic_energy": "O 57%, Ca 28%"}, {"frequency_cm-1": 267, "symmetry": "Au (∥ b)", "relative_intensity": 2, "raman_active": false, "kinetic_energy": "O 70%"}, {"frequency_cm-1": 269, "symmetry": "Bu (⊥ b)", "relative_intensity": 4, "raman_active": false, "kinetic_energy": "O 73%"}, {"frequency_cm-1": 269, "symmetry": "Bg", "relative_intensity": null, "raman_active": true, "kinetic_energy": "O 60%, Ca 25%"}, {"frequency_cm-1": 271, "symmetry": "Ag", "relative_intensity": null, "raman_active": true, "kinetic_energy": "O 73%", "motion": "stretches Mn–O"}, {"frequency_cm-1": 275, "symmetry": "Ag", "relative_intensity": null, "raman_active": true, "kinetic_energy": "O 50%, Ca 33%"}, {"frequency_cm-1": 276, "symmetry": "Bg", "relative_intensity": null, "raman_active": true, "kinetic_energy": "O 64%, Mn 20%"}, {"frequency_cm-1": 277, "symmetry": "Bu (⊥ b)", "relative_intensity": 0, "raman_active": false, "kinetic_energy": "O 69%, Ca 16%", "motion": "stretches Mn–O"}, {"frequency_cm-1": 279, "symmetry": "Au (∥ b)", "relative_intensity": 4, "raman_active": false, "kinetic_energy": "O 72%, Ca 15%", "motion": "stretches Mn–O"}, {"frequency_cm-1": 284, "symmetry": "Au (∥ b)", "relative_intensity": 0, "raman_active": false, "kinetic_energy": "O 72%, Ca 16%"}, {"frequency_cm-1": 287, "symmetry": "Bu (⊥ b)", "relative_intensity": 3, "raman_active": false, "kinetic_energy": "O 81%", "motion": "stretches Mn–O"}, {"frequency_cm-1": 288, "symmetry": "Ag", "relative_intensity": null, "raman_active": true, "kinetic_energy": "O 65%, Ca 23%"}, {"frequency_cm-1": 289, "symmetry": "Bg", "relative_intensity": null, "raman_active": true, "kinetic_energy": "O 62%, Mn 17%"}, {"frequency_cm-1": 294, "symmetry": "Au (∥ b)", "relative_intensity": 6, "raman_active": false, "kinetic_energy": "O 63%, Ca 29%"}, {"frequency_cm-1": 294, "symmetry": "Ag", "relative_intensity": null, "raman_active": true, "kinetic_energy": "O 71%, Ca 17%"}, {"frequency_cm-1": 294, "symmetry": "Bu (⊥ b)", "relative_intensity": 1, "raman_active": false, "kinetic_energy": "O 80%"}, {"frequency_cm-1": 300, "symmetry": "Ag", "relative_intensity": null, "raman_active": true, "kinetic_energy": "O 71%"}, {"frequency_cm-1": 302, "symmetry": "Bu (⊥ b)", "relative_intensity": 1, "raman_active": false, "kinetic_energy": "O 70%"}, {"frequency_cm-1": 303, "symmetry": "Bg", "relative_intensity": null, "raman_active": true, "kinetic_energy": "O 71%, Ca 19%", "motion": "stretches Mn–O"}, {"frequency_cm-1": 308, "symmetry": "Bu (⊥ b)", "relative_intensity": 4, "raman_active": false, "kinetic_energy": "O 68%", "motion": "stretches Mn–O"}, {"frequency_cm-1": 309, "symmetry": "Au (∥ b)", "relative_intensity": 0, "raman_active": false, "kinetic_energy": "O 62%", "motion": "stretches Mn–O"}, {"frequency_cm-1": 313, "symmetry": "Au (∥ b)", "relative_intensity": 0, "raman_active": false, "kinetic_energy": "O 75%", "motion": "stretches Mn–O"}, {"frequency_cm-1": 314, "symmetry": "Bg", "relative_intensity": null, "raman_active": true, "kinetic_energy": "O 77%", "motion": "stretches Mn–O"}, {"frequency_cm-1": 321, "symmetry": "Bg", "relative_intensity": null, "raman_active": true, "kinetic_energy": "O 66%", "motion": "stretches Mn–O"}, {"frequency_cm-1": 323, "symmetry": "Bu (⊥ b)", "relative_intensity": 0, "raman_active": false, "kinetic_energy": "O 70%", "motion": "stretches Mn–O"}, {"frequency_cm-1": 324, "symmetry": "Ag", "relative_intensity": null, "raman_active": true, "kinetic_energy": "O 79%", "motion": "stretches Mn–O"}, {"frequency_cm-1": 330, "symmetry": "Au (∥ b)", "relative_intensity": 0, "raman_active": false, "kinetic_energy": "O 81%", "motion": "stretches Mn–O"}, {"frequency_cm-1": 332, "symmetry": "Ag", "relative_intensity": null, "raman_active": true, "kinetic_energy": "O 79%", "motion": "stretches Mn–O"}, {"frequency_cm-1": 337, "symmetry": "Bg", "relative_intensity": null, "raman_active": true, "kinetic_energy": "O 83%", "motion": "stretches Mn–O"}, {"frequency_cm-1": 340, "symmetry": "Ag", "relative_intensity": null, "raman_active": true, "kinetic_energy": "O 84%", "motion": "bends B₂O₅ groups"}, {"frequency_cm-1": 346, "symmetry": "Bu (⊥ b)", "relative_intensity": 1, "raman_active": false, "kinetic_energy": "O 78%", "motion": "bends B₂O₅ groups"}, {"frequency_cm-1": 351, "symmetry": "Bu (⊥ b)", "relative_intensity": 4, "raman_active": false, "kinetic_energy": "O 78%", "motion": "stretches Mn–O"}, {"frequency_cm-1": 352, "symmetry": "Bg", "relative_intensity": null, "raman_active": true, "kinetic_energy": "O 80%", "motion": "stretches Mn–O"}, {"frequency_cm-1": 353, "symmetry": "Ag", "relative_intensity": null, "raman_active": true, "kinetic_energy": "O 79%", "motion": "stretches Mn–O"}, {"frequency_cm-1": 357, "symmetry": "Au (∥ b)", "relative_intensity": 3, "raman_active": false, "kinetic_energy": "O 82%", "motion": "stretches Mn–O"}, {"frequency_cm-1": 391, "symmetry": "Ag", "relative_intensity": null, "raman_active": true, "kinetic_energy": "O 88%", "motion": "bends B₂O₅ groups"}, {"frequency_cm-1": 398, "symmetry": "Au (∥ b)", "relative_intensity": 0, "raman_active": false, "kinetic_energy": "O 85%", "motion": "stretches Mn–O"}, {"frequency_cm-1": 403, "symmetry": "Bu (⊥ b)", "relative_intensity": 0, "raman_active": false, "kinetic_energy": "O 82%", "motion": "stretches Mn–O"}, {"frequency_cm-1": 409, "symmetry": "Bg", "relative_intensity": null, "raman_active": true, "kinetic_energy": "O 83%", "motion": "bends B₂O₅ groups"}, {"frequency_cm-1": 425, "symmetry": "Bg", "relative_intensity": null, "raman_active": true, "kinetic_energy": "O 91%", "motion": "stretches Mn–O"}, {"frequency_cm-1": 435, "symmetry": "Au (∥ b)", "relative_intensity": 0, "raman_active": false, "kinetic_energy": "O 98%", "motion": "bends B₂O₅ groups"}, {"frequency_cm-1": 445, "symmetry": "Ag", "relative_intensity": null, "raman_active": true, "kinetic_energy": "O 86%", "motion": "bends B₂O₅ groups"}, {"frequency_cm-1": 450, "symmetry": "Bg", "relative_intensity": null, "raman_active": true, "kinetic_energy": "O 86%", "motion": "bends B₂O₅ groups"}, {"frequency_cm-1": 450, "symmetry": "Bu (⊥ b)", "relative_intensity": 0, "raman_active": false, "kinetic_energy": "O 83%", "motion": "bends B₂O₅ groups"}, {"frequency_cm-1": 452, "symmetry": "Au (∥ b)", "relative_intensity": 0, "raman_active": false, "kinetic_energy": "O 82%, B 16%", "motion": "bends B₂O₅ groups"}, {"frequency_cm-1": 456, "symmetry": "Au (∥ b)", "relative_intensity": 0, "raman_active": false, "kinetic_energy": "O 86%", "motion": "bends B₂O₅ groups"}, {"frequency_cm-1": 456, "symmetry": "Bu (⊥ b)", "relative_intensity": 0, "raman_active": false, "kinetic_energy": "O 83%, B 15%", "motion": "bends B₂O₅ groups"}, {"frequency_cm-1": 468, "symmetry": "Ag", "relative_intensity": null, "raman_active": true, "kinetic_energy": "O 87%", "motion": "bends B₂O₅ groups"}, {"frequency_cm-1": 469, "symmetry": "Bg", "relative_intensity": null, "raman_active": true, "kinetic_energy": "O 88%", "motion": "bends B₂O₅ groups"}, {"frequency_cm-1": 469, "symmetry": "Bu (⊥ b)", "relative_intensity": 0, "raman_active": false, "kinetic_energy": "O 88%", "motion": "bends B₂O₅ groups"}, {"frequency_cm-1": 472, "symmetry": "Bg", "relative_intensity": null, "raman_active": true, "kinetic_energy": "O 84%", "motion": "bends B₂O₅ groups"}, {"frequency_cm-1": 473, "symmetry": "Ag", "relative_intensity": null, "raman_active": true, "kinetic_energy": "O 81%, B 16%", "motion": "bends B₂O₅ groups"}, {"frequency_cm-1": 474, "symmetry": "Au (∥ b)", "relative_intensity": 0, "raman_active": false, "kinetic_energy": "O 89%", "motion": "bends B₂O₅ groups"}, {"frequency_cm-1": 498, "symmetry": "Ag", "relative_intensity": null, "raman_active": true, "kinetic_energy": "O 82%, B 17%", "motion": "bends B₂O₅ groups"}, {"frequency_cm-1": 498, "symmetry": "Bg", "relative_intensity": null, "raman_active": true, "kinetic_energy": "O 84%, B 15%", "motion": "bends B₂O₅ groups"}, {"frequency_cm-1": 501, "symmetry": "Bu (⊥ b)", "relative_intensity": 0, "raman_active": false, "kinetic_energy": "O 83%, B 16%", "motion": "bends B₂O₅ groups"}, {"frequency_cm-1": 501, "symmetry": "Au (∥ b)", "relative_intensity": 0, "raman_active": false, "kinetic_energy": "O 85%", "motion": "bends B₂O₅ groups"}, {"frequency_cm-1": 606, "symmetry": "Bu (⊥ b)", "relative_intensity": 6, "raman_active": false, "kinetic_energy": "O 83%, B 16%", "motion": "bends B₂O₅ groups"}, {"frequency_cm-1": 607, "symmetry": "Ag", "relative_intensity": null, "raman_active": true, "kinetic_energy": "O 83%, B 16%", "motion": "bends B₂O₅ groups"}, {"frequency_cm-1": 608, "symmetry": "Bg", "relative_intensity": null, "raman_active": true, "kinetic_energy": "O 81%, B 19%", "motion": "bends B₂O₅ groups"}, {"frequency_cm-1": 609, "symmetry": "Au (∥ b)", "relative_intensity": 0, "raman_active": false, "kinetic_energy": "O 81%, B 18%", "motion": "bends B₂O₅ groups"}, {"frequency_cm-1": 613, "symmetry": "Au (∥ b)", "relative_intensity": 0, "raman_active": false, "kinetic_energy": "O 80%, B 20%", "motion": "bends B₂O₅ groups"}, {"frequency_cm-1": 615, "symmetry": "Bu (⊥ b)", "relative_intensity": 3, "raman_active": false, "kinetic_energy": "O 81%, B 19%", "motion": "bends B₂O₅ groups"}, {"frequency_cm-1": 618, "symmetry": "Bg", "relative_intensity": null, "raman_active": true, "kinetic_energy": "O 81%, B 19%", "motion": "bends B₂O₅ groups"}, {"frequency_cm-1": 619, "symmetry": "Ag", "relative_intensity": null, "raman_active": true, "kinetic_energy": "O 80%, B 19%", "motion": "bends B₂O₅ groups"}, {"frequency_cm-1": 623, "symmetry": "Bu (⊥ b)", "relative_intensity": 0, "raman_active": false, "kinetic_energy": "O 82%, B 17%", "motion": "bends B₂O₅ groups"}, {"frequency_cm-1": 623, "symmetry": "Au (∥ b)", "relative_intensity": 0, "raman_active": false, "kinetic_energy": "O 83%, B 17%", "motion": "bends B₂O₅ groups"}, {"frequency_cm-1": 628, "symmetry": "Bg", "relative_intensity": null, "raman_active": true, "kinetic_energy": "O 82%, B 17%", "motion": "bends B₂O₅ groups"}, {"frequency_cm-1": 630, "symmetry": "Ag", "relative_intensity": null, "raman_active": true, "kinetic_energy": "O 84%", "motion": "bends B₂O₅ groups"}, {"frequency_cm-1": 650, "symmetry": "Ag", "relative_intensity": null, "raman_active": true, "kinetic_energy": "O 80%, B 19%", "motion": "bends B₂O₅ groups"}, {"frequency_cm-1": 653, "symmetry": "Au (∥ b)", "relative_intensity": 1, "raman_active": false, "kinetic_energy": "O 82%, B 17%", "motion": "bends B₂O₅ groups"}, {"frequency_cm-1": 654, "symmetry": "Bg", "relative_intensity": null, "raman_active": true, "kinetic_energy": "O 86%", "motion": "bends B₂O₅ groups"}, {"frequency_cm-1": 655, "symmetry": "Bu (⊥ b)", "relative_intensity": 0, "raman_active": false, "kinetic_energy": "O 85%", "motion": "bends B₂O₅ groups"}, {"frequency_cm-1": 698, "symmetry": "Au (∥ b)", "relative_intensity": 6, "raman_active": false, "kinetic_energy": "B 74%, O 26%", "motion": "bends B₂O₅ groups"}, {"frequency_cm-1": 701, "symmetry": "Au (∥ b)", "relative_intensity": 3, "raman_active": false, "kinetic_energy": "B 76%, O 24%", "motion": "bends B₂O₅ groups"}, {"frequency_cm-1": 709, "symmetry": "Bu (⊥ b)", "relative_intensity": 0, "raman_active": false, "kinetic_energy": "B 75%, O 24%", "motion": "bends B₂O₅ groups"}, {"frequency_cm-1": 710, "symmetry": "Bg", "relative_intensity": null, "raman_active": true, "kinetic_energy": "B 76%, O 24%", "motion": "bends B₂O₅ groups"}, {"frequency_cm-1": 714, "symmetry": "Ag", "relative_intensity": null, "raman_active": true, "kinetic_energy": "B 71%, O 29%", "motion": "bends B₂O₅ groups"}, {"frequency_cm-1": 726, "symmetry": "Bu (⊥ b)", "relative_intensity": 0, "raman_active": false, "kinetic_energy": "B 68%, O 32%", "motion": "bends B₂O₅ groups"}, {"frequency_cm-1": 728, "symmetry": "Bg", "relative_intensity": null, "raman_active": true, "kinetic_energy": "B 70%, O 29%", "motion": "bends B₂O₅ groups"}, {"frequency_cm-1": 733, "symmetry": "Ag", "relative_intensity": null, "raman_active": true, "kinetic_energy": "B 66%, O 34%", "motion": "bends B₂O₅ groups"}, {"frequency_cm-1": 735, "symmetry": "Au (∥ b)", "relative_intensity": 6, "raman_active": false, "kinetic_energy": "B 69%, O 31%", "motion": "bends B₂O₅ groups"}, {"frequency_cm-1": 739, "symmetry": "Ag", "relative_intensity": null, "raman_active": true, "kinetic_energy": "B 69%, O 30%", "motion": "bends B₂O₅ groups"}, {"frequency_cm-1": 741, "symmetry": "Bg", "relative_intensity": null, "raman_active": true, "kinetic_energy": "B 64%, O 36%", "motion": "bends B₂O₅ groups"}, {"frequency_cm-1": 743, "symmetry": "Bu (⊥ b)", "relative_intensity": 3, "raman_active": false, "kinetic_energy": "B 67%, O 33%", "motion": "bends B₂O₅ groups"}, {"frequency_cm-1": 749, "symmetry": "Bu (⊥ b)", "relative_intensity": 0, "raman_active": false, "kinetic_energy": "B 66%, O 33%", "motion": "bends B₂O₅ groups"}, {"frequency_cm-1": 750, "symmetry": "Au (∥ b)", "relative_intensity": 0, "raman_active": false, "kinetic_energy": "B 65%, O 35%", "motion": "bends B₂O₅ groups"}, {"frequency_cm-1": 752, "symmetry": "Ag", "relative_intensity": null, "raman_active": true, "kinetic_energy": "B 69%, O 31%", "motion": "bends B₂O₅ groups"}, {"frequency_cm-1": 759, "symmetry": "Bg", "relative_intensity": null, "raman_active": true, "kinetic_energy": "B 68%, O 31%", "motion": "bends B₂O₅ groups"}, {"frequency_cm-1": 832, "symmetry": "Ag", "relative_intensity": null, "raman_active": true, "kinetic_energy": "O 86%", "motion": "stretches B–O symmetrically"}, {"frequency_cm-1": 836, "symmetry": "Bu (⊥ b)", "relative_intensity": 0, "raman_active": false, "kinetic_energy": "O 87%", "motion": "stretches B–O symmetrically"}, {"frequency_cm-1": 836, "symmetry": "Bg", "relative_intensity": null, "raman_active": true, "kinetic_energy": "O 87%", "motion": "stretches B–O symmetrically"}, {"frequency_cm-1": 839, "symmetry": "Ag", "relative_intensity": null, "raman_active": true, "kinetic_energy": "O 85%", "motion": "stretches B–O symmetrically"}, {"frequency_cm-1": 840, "symmetry": "Au (∥ b)", "relative_intensity": 0, "raman_active": false, "kinetic_energy": "O 88%", "motion": "stretches B–O symmetrically"}, {"frequency_cm-1": 843, "symmetry": "Bu (⊥ b)", "relative_intensity": 1, "raman_active": false, "kinetic_energy": "O 87%", "motion": "stretches B–O symmetrically"}, {"frequency_cm-1": 844, "symmetry": "Bg", "relative_intensity": null, "raman_active": true, "kinetic_energy": "O 85%", "motion": "stretches B–O symmetrically"}, {"frequency_cm-1": 847, "symmetry": "Au (∥ b)", "relative_intensity": 0, "raman_active": false, "kinetic_energy": "O 88%", "motion": "stretches B–O symmetrically"}, {"frequency_cm-1": 978, "symmetry": "Ag", "relative_intensity": null, "raman_active": true, "kinetic_energy": "O 99%", "motion": "stretches B–O"}, {"frequency_cm-1": 981, "symmetry": "Bg", "relative_intensity": null, "raman_active": true, "kinetic_energy": "O 99%", "motion": "stretches B–O"}, {"frequency_cm-1": 981, "symmetry": "Bu (⊥ b)", "relative_intensity": 0, "raman_active": false, "kinetic_energy": "O 99%", "motion": "stretches B–O"}, {"frequency_cm-1": 982, "symmetry": "Au (∥ b)", "relative_intensity": 0, "raman_active": false, "kinetic_energy": "O 99%", "motion": "stretches B–O"}, {"frequency_cm-1": 988, "symmetry": "Ag", "relative_intensity": null, "raman_active": true, "kinetic_energy": "O 99%", "motion": "stretches B–O"}, {"frequency_cm-1": 989, "symmetry": "Bu (⊥ b)", "relative_intensity": 0, "raman_active": false, "kinetic_energy": "O 99%", "motion": "stretches B–O"}, {"frequency_cm-1": 989, "symmetry": "Bg", "relative_intensity": null, "raman_active": true, "kinetic_energy": "O 99%", "motion": "stretches B–O"}, {"frequency_cm-1": 991, "symmetry": "Au (∥ b)", "relative_intensity": 0, "raman_active": false, "kinetic_energy": "O 99%", "motion": "stretches B–O"}, {"frequency_cm-1": 1159, "symmetry": "Bu (⊥ b)", "relative_intensity": 100, "raman_active": false, "kinetic_energy": "B 64%, O 35%", "motion": "stretches B–O"}, {"frequency_cm-1": 1159, "symmetry": "Bg", "relative_intensity": null, "raman_active": true, "kinetic_energy": "B 65%, O 35%", "motion": "stretches B–O"}, {"frequency_cm-1": 1161, "symmetry": "Au (∥ b)", "relative_intensity": 0, "raman_active": false, "kinetic_energy": "B 64%, O 36%", "motion": "stretches B–O"}, {"frequency_cm-1": 1163, "symmetry": "Bg", "relative_intensity": null, "raman_active": true, "kinetic_energy": "B 64%, O 35%", "motion": "stretches B–O"}, {"frequency_cm-1": 1163, "symmetry": "Ag", "relative_intensity": null, "raman_active": true, "kinetic_energy": "B 65%, O 35%", "motion": "stretches B–O"}, {"frequency_cm-1": 1168, "symmetry": "Au (∥ b)", "relative_intensity": 0, "raman_active": false, "kinetic_energy": "B 65%, O 35%", "motion": "stretches B–O"}, {"frequency_cm-1": 1194, "symmetry": "Ag", "relative_intensity": null, "raman_active": true, "kinetic_energy": "B 65%, O 35%", "motion": "stretches B–O"}, {"frequency_cm-1": 1200, "symmetry": "Bu (⊥ b)", "relative_intensity": 0, "raman_active": false, "kinetic_energy": "B 67%, O 33%", "motion": "stretches B–O"}, {"frequency_cm-1": 1278, "symmetry": "Bu (⊥ b)", "relative_intensity": 3, "raman_active": false, "kinetic_energy": "B 73%, O 27%", "motion": "stretches B–O symmetrically"}, {"frequency_cm-1": 1278, "symmetry": "Au (∥ b)", "relative_intensity": 0, "raman_active": false, "kinetic_energy": "B 74%, O 26%", "motion": "stretches B–O"}, {"frequency_cm-1": 1283, "symmetry": "Bu (⊥ b)", "relative_intensity": 23, "raman_active": false, "kinetic_energy": "B 74%, O 26%", "motion": "stretches B–O symmetrically"}, {"frequency_cm-1": 1285, "symmetry": "Au (∥ b)", "relative_intensity": 3, "raman_active": false, "kinetic_energy": "B 74%, O 26%", "motion": "stretches B–O symmetrically"}, {"frequency_cm-1": 1290, "symmetry": "Bg", "relative_intensity": null, "raman_active": true, "kinetic_energy": "B 73%, O 27%", "motion": "stretches B–O"}, {"frequency_cm-1": 1295, "symmetry": "Bg", "relative_intensity": null, "raman_active": true, "kinetic_energy": "B 73%, O 27%", "motion": "stretches B–O symmetrically"}, {"frequency_cm-1": 1299, "symmetry": "Ag", "relative_intensity": null, "raman_active": true, "kinetic_energy": "B 71%, O 28%", "motion": "stretches B–O symmetrically"}, {"frequency_cm-1": 1310, "symmetry": "Ag", "relative_intensity": null, "raman_active": true, "kinetic_energy": "B 73%, O 26%", "motion": "stretches B–O antisymmetrically"}, {"frequency_cm-1": 1312, "symmetry": "Ag", "relative_intensity": null, "raman_active": true, "kinetic_energy": "B 72%, O 28%", "motion": "stretches B–O"}, {"frequency_cm-1": 1314, "symmetry": "Au (∥ b)", "relative_intensity": 9, "raman_active": false, "kinetic_energy": "B 75%, O 25%", "motion": "stretches B–O antisymmetrically"}, {"frequency_cm-1": 1320, "symmetry": "Bu (⊥ b)", "relative_intensity": 29, "raman_active": false, "kinetic_energy": "B 74%, O 26%", "motion": "stretches B–O antisymmetrically"}, {"frequency_cm-1": 1323, "symmetry": "Bg", "relative_intensity": null, "raman_active": true, "kinetic_energy": "B 73%, O 26%", "motion": "stretches B–O antisymmetrically"}, {"frequency_cm-1": 1324, "symmetry": "Au (∥ b)", "relative_intensity": 23, "raman_active": false, "kinetic_energy": "B 74%, O 26%", "motion": "stretches B–O antisymmetrically"}, {"frequency_cm-1": 1328, "symmetry": "Ag", "relative_intensity": null, "raman_active": true, "kinetic_energy": "B 75%, O 25%", "motion": "stretches B–O antisymmetrically"}, {"frequency_cm-1": 1340, "symmetry": "Bu (⊥ b)", "relative_intensity": 10, "raman_active": false, "kinetic_energy": "B 74%, O 26%", "motion": "stretches B–O antisymmetrically"}, {"frequency_cm-1": 1340, "symmetry": "Bg", "relative_intensity": null, "raman_active": true, "kinetic_energy": "B 73%, O 26%", "motion": "stretches B–O antisymmetrically"}, {"frequency_cm-1": 1345, "symmetry": "Au (∥ b)", "relative_intensity": 7, "raman_active": false, "kinetic_energy": "B 74%, O 25%", "motion": "stretches B–O antisymmetrically"}, {"frequency_cm-1": 1363, "symmetry": "Ag", "relative_intensity": null, "raman_active": true, "kinetic_energy": "B 74%, O 26%", "motion": "stretches B–O antisymmetrically"}, {"frequency_cm-1": 1367, "symmetry": "Bg", "relative_intensity": null, "raman_active": true, "kinetic_energy": "B 73%, O 27%", "motion": "stretches B–O antisymmetrically"}, {"frequency_cm-1": 1373, "symmetry": "Bg", "relative_intensity": null, "raman_active": true, "kinetic_energy": "B 74%, O 26%", "motion": "stretches B–O antisymmetrically"}, {"frequency_cm-1": 1376, "symmetry": "Bu (⊥ b)", "relative_intensity": 49, "raman_active": false, "kinetic_energy": "B 73%, O 27%", "motion": "stretches B–O antisymmetrically"}, {"frequency_cm-1": 1385, "symmetry": "Au (∥ b)", "relative_intensity": 2, "raman_active": false, "kinetic_energy": "B 73%, O 27%", "motion": "stretches B–O antisymmetrically"}, {"frequency_cm-1": 1397, "symmetry": "Ag", "relative_intensity": null, "raman_active": true, "kinetic_energy": "B 72%, O 27%", "motion": "stretches B–O antisymmetrically"}, {"frequency_cm-1": 1448, "symmetry": "Bu (⊥ b)", "relative_intensity": 0, "raman_active": false, "kinetic_energy": "B 70%, O 29%", "motion": "stretches B–O antisymmetrically"}]}, "structure": {"cell": {"a": 12.429, "b": 11.401, "c": 5.655, "beta": 102.37}, "sites": [["Ca", "4e", 0.0881, 0.1274, 0.1491], ["Ca", "4e", 0.4066, 0.6178, 0.3753], ["Mn", "4e", 0.2372, 0.6284, 0.7493], ["Mn", "4e", 0.2648, 0.129, 0.7538], ["B", "4e", 0.0104, 0.6193, 0.8506], ["B", "4e", 0.1715, 0.6234, 0.1995], ["B", "4e", 0.3296, 0.1145, 0.2907], ["B", "4e", 0.4918, 0.1254, 0.6285], ["O", "4e", 0.0565, 0.6264, 0.1024], ["O", "4e", 0.0658, 0.5752, 0.6889], ["O", "4e", 0.092, 0.1658, 0.724], ["O", "4e", 0.2138, 0.6952, 0.3879], ["O", "4e", 0.2391, 0.5522, 0.1032], ["O", "4e", 0.2677, 0.19, 0.3935], ["O", "4e", 0.2802, 0.0434, 0.1049], ["O", "4e", 0.408, 0.6774, 0.8095], ["O", "4e", 0.438, 0.0874, 0.7997], ["O", "4e", 0.4445, 0.1117, 0.3778]], "relaxed_in": "r²SCAN+U (U = 1.7 eV on Mn)", "starting_structure": "a calculated one from the Materials Project"}, "ground_state": {"method": "r²SCAN+U", "program": "dft", "energy_above_hull_meV_per_atom": 0, "magnetic_order": "antiferromagnetic"}, "notes_on_the_results": {"notes": ["The Born charges, as means over directions and each element's atoms, are 2.43 for Ca, 2.37 for Mn, 2.11 for B and −1.80 for O. A line's dipole needn't follow from the mean Born charges, since their principal values run from 0.65 to 3.03 for B and from −2.75 to −0.85 for O."]}, "run_times": {"this_property": ["r²SCAN+U finite-difference Γ-point phonons with their ground state (72 atoms, 16 k-points, spin-polarised): 3.4 h on 16 vCPUs (Intel Xeon).", "r²SCAN+U single point with Berry-phase polarisation, 109 runs (72 atoms, 16 k-points, spin-polarised): 23 s to 1.9 min each on 16 vCPUs, summing to 1.8 h.", "HSE06 single point (72 atoms, 4 k-points, spin-polarised): 41 s on 16 vCPUs (AMD EPYC).", "HSE06 DFPT permittivity and Born charges with their ground state (72 atoms, 4 k-points, further k-points of its own for the field's response, spin-polarised): 30 min on 32 vCPUs (Intel Xeon).", "Together these used 99 vCPU-hours."]}}